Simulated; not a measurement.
{"formula": "MnPdPtAl", "space_group": "F-43m", "property": "plasma frequency and Fermi velocity", "method": {"name": "r²SCAN", "program": "The DFT code and BoltzTraP2 26.3.1", "known_error": "In our tests on 28 metals, its plasma frequencies missed the measured ones by 13% in the median and were mostly too high, most of all in the magnets Fe and FeSn, at 1.7 and 2.6 times the measured."}, "notes": ["BoltzTraP2 interpolated the bands from 288 irreducible k-points. The sums over the Fermi surface are at 300 K, without spin–orbit coupling, averaged over magnetic domains. The plasma frequency is Drude's, unscreened. All electrons are taken to have one mean free path λ, which isn't calculated. Correlations that make electrons heavier are left out.", "These are the figures of the magnetic order that is given, and can change much with that order.", "The remaining notes are on the crystal's structure and ground state.", "r²SCAN can give a metal moments that are too large, or that the real one lacks, and can choose the wrong order."], "caution": "The crystal's structure or ground state is in some doubt; see the notes after the results.", "values": {"plasma_frequency_eV": 4.82, "rms_fermi_velocity_1e5_m_per_s": 6.23, "resistivity_times_mean_free_path_1e-16_ohm_m2": 13.7}, "structure": {"cell": {"a": 6.159}, "sites": [["Mn", "4a", 0, 0, 0], ["Pd", "4c", 0.25, 0.25, 0.25], ["Pt", "4d", 0.75, 0.75, 0.75], ["Al", "4b", 0.5, 0.5, 0.5]], "relaxed_in": "r²SCAN", "starting_structure": "a calculated one from the Alexandria database"}, "ground_state": {"method": "r²SCAN", "program": "dft", "energy_above_hull_meV_per_atom": 25, "magnetic_order": "antiferromagnetic", "kind_of_order_is_decided_in_this_method": false}, "notes_on_the_results": {"notes": ["On their own k-mesh, these sums have 0.33 states per eV and atom at the Fermi level.", "The remaining notes are on the crystal's structure and ground state.", "The magnetic order is undecided, since the lowest states are too close to rank with confidence.", "In its magnetic order, a distortion strains the crystal by up to 2.3%, which is averaged out in the structure that is given."]}, "run_times": {"this_property": ["r²SCAN single point with band energies, 5 runs (16 atoms, 1,024 k-points, spin-polarised): from 54 s (bands at 46 k-points) to 2.1 min (bands at 320 k-points) on 16 vCPUs (AMD EPYC), summing to 7.7 min.", "BoltzTraP2, band interpolation and Boltzmann transport, 3 runs (16 atoms, 14 bands): from 11 s (46 irreducible k-points) to 13 s (89 irreducible k-points) on 4 vCPUs (AMD EPYC), summing to 36 s.", "Together these used 2.1 vCPU-hours."]}}